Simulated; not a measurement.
{"formula": "K2CrF5", "space_group": "C2/c", "property": "refractive index and optical absorption", "method": {"name": "r²SCAN+U by independent particles, moved to HSE06's gap, without excitons, local fields, phonons or spin–orbit coupling", "program": "dft", "known_error": "We have no test on magnets, and in our tests on 54 other crystals with direct gaps over 1.2 eV, it missed the refractive index measured below the gap by 3% on average."}, "notes": ["In a magnet one shift for all transitions is crude, and those within an ion's own shell, which colour many such crystals, are missing.", "The onsets share the error of HSE06's gap. In our tests on 44 magnetic insulators of 3d metals, HSE06 missed the measured gap, mostly an edge of absorption, by 0.7 eV on average, and was usually too wide.", "Coordinates of k are in the reciprocal axes of the conventional cell.", "The remaining notes are on the crystal's structure and ground state.", "In our tests on five chlorides and bromides, the gap in r²SCAN with a U was up to 1.5 eV too narrow. We have tested no fluoride, whose gap may be several eV too narrow.", "r²SCAN+U can choose the wrong magnetic order, or give one to a crystal that really has none."], "caution": "Some of these results are doubtful; see the notes after them.", "values": {"refractive_index_at_long_wavelengths": 1.45, "electronic_permittivity": 2.11, "refractive_index_at_589_nm": 1.46, "refractive_index_at_589_nm_by_polarisation": {"along c": 1.45, "perpendicular to the bc plane": 1.47, "along b": 1.47}, "birefringence_at_long_wavelengths": 0.019, "birefringence_at_589_nm": 0.02, "abbe_number": 78, "onset_of_direct_absorption_at_1_per_μm_eV": 6.92, "onset_above_band_gap_eV": 1.63, "onset_of_direct_absorption_at_10_per_μm_eV": 8.03, "direct_absorption_at_589_nm_per_μm": 0, "efficiency_of_an_ideal_solar_cell_0.5_μm_thick_by_direct_absorption_percent": 0.0}, "structure": {"cell": {"a": 12.73, "b": 6.1, "c": 7.441, "beta": 122.17}, "sites": [["K", "8f", 0.1624, 0.4895, 0.4757], ["Cr", "4a", 0, 0, 0], ["F", "4e", 0, 0.8901, 0.25], ["F", "8f", 0.0519, 0.2831, 0.1185], ["F", "8f", 0.1686, 0.0906, 0.6279]], "relaxed_in": "r²SCAN+U (U = 1 eV on Cr)", "starting_structure": "a calculated one from the Alexandria database"}, "ground_state": {"method": "r²SCAN+U", "program": "dft", "energy_above_hull_meV_per_atom": 23, "magnetic_order": "antiferromagnetic", "kind_of_order_is_decided_in_this_method": false}, "notes_on_the_results": {"notes": ["Every transition is moved up by 1.80 eV, which makes the least direct gap 5.30 eV, as in HSE06. That is also its band gap, to within 0.02 eV.", "The transition across r²SCAN+U's least direct gap, at the zone-boundary point k = (0.5, 0.5, 0), is forbidden or nearly so: its Kane energy 2|p|²/m is under 0.01 eV. No transition at that point up to 3.0 eV higher has a mean Kane energy of 1 eV.", "Direct absorption that is under 1 per μm, but can still matter in a thick piece, begins at the least direct gap of 5.30 eV.", "Some polarisation reaches 1 per μm at 5.64 eV, but from 5.86 to 6.90 eV none does, and only at 7.63 eV do they all. The first polarisation lies along c and the last along b, 90° apart. In between, the strongest absorption falls back to 0.00 per μm, at 6.09 eV.", "Up to 12 eV, the mean ε₂, smoothed by 0.1 eV, has 5 peaks, of which the lowest in energy and the most prominent are 0.58 at 8.1 eV, 3.0 at 9.7 eV, 1.8 at 10.3 eV and 2.0 at 11.1 eV.", "A weaker band lies below the main absorption, and the onset at 1 per μm may be either's.", "The remaining notes are on the crystal's structure and ground state.", "The crystal lies 23 meV per atom above another structure of this formula, one built by analogy with a form of Rb₂CrF₅, in space group Pnma.", "The magnetic order is undecided, since the lowest states are too close to rank with confidence.", "The gap depends on the order: in r²SCAN+U and on the same k-points, another state, with a net moment of 3.0 μB per formula unit, has a gap that is 0.36 eV narrower."]}, "run_times": {"this_property": ["HSE06 single point with band energies (16 atoms, 3×3×3 k-mesh, bands at 7 k-points, spin-polarised): 53 s on 16 vCPUs (Intel Xeon).", "r²SCAN+U single point with independent-particle optics (16 atoms, 144 k-points, 129 bands, k·p interpolation between the k-points, spin-polarised): 94 s on 16 vCPUs (Intel Xeon).", "r²SCAN+U single point with independent-particle optics (16 atoms, 144 k-points, 1 k-point for the optics, 39 empty bands, spin-polarised): 74 s on 16 vCPUs (Intel Xeon).", "Together these used 59 vCPU-minutes."]}}